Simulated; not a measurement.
{"formula": "Y3PtIn3Ge2", "space_group": "P-62m", "property": "orbital make-up of the electronic states", "method": {"name": "r²SCAN, with Löwdin's projections of the states", "program": "our DFT code", "known_error": "In our tests on 61 crystals, our DFT code and VASP agreed within 0.05 eV on a centre and 1 point on a share nine times in ten, but another choice of orbitals often changes a share by 10 to 60% of itself, and typically moves a centre by 0.1 eV, or by 0.3 for an early metal's d and 0.7 for a metal's p."}, "notes": ["Our DFT code projects the states on free atoms' orbitals, made orthogonal by Löwdin's method, and our own script averages over energy, so counts and shares are approximate.", "A shell's centre is the mean energy of the middle 80% of its filled states, over all its element's atoms, and its marks are the means around their 10% and 90% points. Its count includes its share of the bonds, so a formally empty shell has one too.", "Energies are from the Fermi level, and states are counted down to −12 eV, or −17 for Y 4d, In 5s, In 5p, Ge 4s and Ge 4p. A shell may have gaps between its marks, so its centre is a mean and needn't be a level. Weight in a distant band can pull a mark far out, and the centre too.", "Densities of states are of both spins, and are converged to about 5%, except beside narrow peaks and in dips. Those at the Fermi level are averaged over about 0.1 eV, so beside a steep edge they take in its tail.", "The rest of the states lies in shells that aren't named, such as most elements' outer s, or in no orbital, as between the atoms. Most metals' empty p shells aren't projected on, so their neighbours' counts and shares take in part of that weight.", "The d shell of Y is wide enough to take in part of the neighbours' states, so its weight in the filled states and at the Fermi level can be too high.", "These states are calculated without spin–orbit coupling, which would split In 5p and Pt 5d."], "structure": {"cell": {"a": 7.319, "c": 4.313}, "sites": [["Y", "3f", 0.4072, 0, 0], ["Pt", "1a", 0, 0, 0], ["In", "3g", 0.7555, 0, 0.5], ["Ge", "2d", "1/3", "2/3", 0.5]], "relaxed_in": "r²SCAN", "starting_structure": "a calculated one from the Alexandria database"}, "values": {"filled_shells": {"Y 4d": {"electrons_per_atom": 2.1, "centre_eV": -2.74, "lower_mark_eV": -7.4, "upper_mark_eV": -0.4}, "Pt 5d": {"electrons_per_atom": 9.0, "centre_eV": -4.05, "lower_mark_eV": -5.2, "upper_mark_eV": -2.8}, "In 5s": {"electrons_per_atom": 1.0, "centre_eV": -6.66, "lower_mark_eV": -9.9, "upper_mark_eV": -2.2}, "In 5p": {"electrons_per_atom": 2.1, "centre_eV": -3.85, "lower_mark_eV": -8.7, "upper_mark_eV": -1.1}, "Ge 4s": {"electrons_per_atom": 1.3, "centre_eV": -9.16, "lower_mark_eV": -10.4, "upper_mark_eV": -4.7}, "Ge 4p": {"electrons_per_atom": 3.0, "centre_eV": -3.17, "lower_mark_eV": -6.2, "upper_mark_eV": -1.6}}, "states_at_the_fermi_level_per_eV_per_atom": 0.45, "mean_states_per_eV_per_atom_in_ranges_from_the_fermi_level": {"−1.5 to 0 eV": 0.29, "−0.3 to 0 eV": 0.46, "0 to 0.3 eV": 0.54, "0 to 1.5 eV": 0.6}, "shares_at_the_fermi_level_percent": {"Y 4d": 48, "In 5p": 20, "Pt 5d": 9, "Ge 4p": 7, "In 5s": 7, "Ge 4s": 4, "the rest": 5}, "states_at_the_fermi_level_per_eV_per_atom_of_its_element": {"Y 4d": 0.64, "Pt 5d": 0.38, "In 5s": 0.096, "In 5p": 0.26, "Ge 4s": 0.075, "Ge 4p": 0.14}}, "ground_state": {"method": "r²SCAN", "program": "our DFT code", "energy_above_hull_meV_per_atom": 12, "magnetic_order": "none"}, "notes_on_the_results": {"notes": ["Within 1.5 eV of the Fermi level the density of states, per eV and atom and averaged over about 0.1 eV, is highest (0.89) at +1.10 eV. It stays above half of that from +0.53 to +1.48 eV. Within 1.5 eV of the Fermi level it is lowest (0.15) at −0.85 eV."]}, "run_times": {"this_property": ["Our DFT code, r²SCAN single point with density of states (9 atoms, 288 k-points, 1,815-point k-mesh for the density of states): 30 s on 16 vCPUs (AMD EPYC)."]}}